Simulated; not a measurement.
{"series": "Ions by the loss of X from CH2FX, in the gas", "what_changes": "the ligand X", "about": "These values are gathered from the members' own records, and the series may have further members that aren't given here. A pair of members is compared in the methods that have both. The methods disagree on it if two put it in opposite orders, each by more than any stated margin, and it's otherwise too close to tell if one is within that margin. Signs are counted likewise. A percentage is null where the mean size is within the margin. Agreement between methods doesn't show that they're right.", "quantities": [{"quantity": "the threshold at 0 K of dissociative attachment, with the electron on what is lost, in eV", "methods_and_checks": ["A threshold is the least energy that an electron has to bring for the parts at rest, with no barrier or resonance calculated, and a negative one means that the step gives out energy. Single points in PySCF, in a triple-zeta basis with diffuse functions (quadruple zeta for CCSD(T)), on ωB97X-D3(BJ) structures, with a shared spin–orbit shift and, unless the value is vertical, zero-point energy. A member may never have been made. Each ion has the lowest form that any start reached. Other isomers weren't searched for, and may lie lower. Thresholds of attachment aren't checked against measurements."], "members": [{"member": "e⁻ + CH2FCl → CH2F + Cl⁻ (X = Cl)", "ωB97M-V": 0.04, "PBE0-D3(BJ)": 0.04, "r²SCAN-D4": -0.1, "B2GP-PLYP-D3(BJ)": -0.02, "CCSD(T)": 0.04}, {"member": "e⁻ + CH2FBr → CH2F + Br⁻ (X = Br)", "ωB97M-V": -0.35, "PBE0-D3(BJ)": -0.35, "r²SCAN-D4": -0.48, "B2GP-PLYP-D3(BJ)": -0.4, "CCSD(T)": -0.36}, {"member": "e⁻ + CH2FI → CH2F + I⁻ (X = I)", "ωB97M-V": -0.72, "PBE0-D3(BJ)": -0.72, "r²SCAN-D4": -0.85, "B2GP-PLYP-D3(BJ)": -0.74, "CCSD(T)": -0.72}], "agreement": {"margin": 0.05, "all methods": {"on_each_member's_sign": {"agree": 2, "disagree": 0, "too_close_to_tell": 1}, "on_each_pair's_order": {"agree": 3, "disagree": 0}}, "PBE0-D3(BJ) against ωB97M-V": {"on_each_member's_sign": {"agree": 2, "disagree": 0, "too_close_to_tell": 1}, "on_each_pair's_order": {"agree": 3, "disagree": 0}, "mean_difference": 0.0, "mean_absolute_difference_as_percent_of_the_mean_size": 0.0, "mean_absolute_difference_in_changes_between_members_as_percent_of_their_mean_size": 0.0}, "r²SCAN-D4 against ωB97M-V": {"on_each_member's_sign": {"agree": 2, "disagree": 0, "too_close_to_tell": 1}, "on_each_pair's_order": {"agree": 3, "disagree": 0}, "mean_difference": -0.133, "mean_absolute_difference_as_percent_of_the_mean_size": 36.0, "mean_absolute_difference_in_changes_between_members_as_percent_of_their_mean_size": 1.3}, "B2GP-PLYP-D3(BJ) against ωB97M-V": {"on_each_member's_sign": {"agree": 2, "disagree": 0, "too_close_to_tell": 1}, "on_each_pair's_order": {"agree": 3, "disagree": 0}, "mean_difference": -0.0433, "mean_absolute_difference_as_percent_of_the_mean_size": 11.7, "mean_absolute_difference_in_changes_between_members_as_percent_of_their_mean_size": 5.3}, "CCSD(T) against ωB97M-V": {"on_each_member's_sign": {"agree": 2, "disagree": 0, "too_close_to_tell": 1}, "on_each_pair's_order": {"agree": 3, "disagree": 0}, "mean_difference": -0.00333, "mean_absolute_difference_as_percent_of_the_mean_size": 0.9, "mean_absolute_difference_in_changes_between_members_as_percent_of_their_mean_size": 1.3}}}, {"quantity": "the threshold at 0 K of dissociative ionisation, in eV", "methods_and_checks": ["A threshold is the least energy that an electron has to bring for the parts at rest, with no barrier or resonance calculated, and a negative one means that the step gives out energy. Single points in PySCF, in a triple-zeta basis with diffuse functions (quadruple zeta for CCSD(T)), on ωB97X-D3(BJ) structures, with a shared spin–orbit shift and, unless the value is vertical, zero-point energy. A member may never have been made. Each ion has the lowest form that any start reached. Other isomers weren't searched for, and may lie lower. The check that follows covers only the members that are marked as within it. On 16 measured thresholds of dissociative ionisation (of halomethanes, three hydrides and three carbonyls), ωB97M-V is off by a mean of 0.25 eV (2.1%), which passes the limit of 3% that was set beforehand, as do its trends."], "members": [{"member": "e⁻ + CH2FCl → CH2F⁺ + Cl + 2 e⁻ (X = Cl)", "note": "It's within the check.", "ωB97M-V": 12.58, "PBE0-D3(BJ)": 12.72, "r²SCAN-D4": 12.73, "B2GP-PLYP-D3(BJ)": 12.5, "CCSD(T)": 12.56}, {"member": "e⁻ + CH2FBr → CH2F⁺ + Br + 2 e⁻ (X = Br)", "note": "It's within the check.", "ωB97M-V": 11.83, "PBE0-D3(BJ)": 12.07, "r²SCAN-D4": 12.1, "B2GP-PLYP-D3(BJ)": 11.85, "CCSD(T)": 11.89}, {"member": "e⁻ + CH2FI → CH2F⁺ + I + 2 e⁻ (X = I)", "note": "It's within the check.", "ωB97M-V": 11.15, "PBE0-D3(BJ)": 11.41, "r²SCAN-D4": 11.41, "B2GP-PLYP-D3(BJ)": 11.19, "CCSD(T)": 11.21}], "agreement": {"margin": 0.05, "all methods": {"on_each_member's_sign": {"agree": 3, "disagree": 0}, "on_each_pair's_order": {"agree": 3, "disagree": 0}}, "PBE0-D3(BJ) against ωB97M-V": {"on_each_member's_sign": {"agree": 3, "disagree": 0}, "on_each_pair's_order": {"agree": 3, "disagree": 0}, "mean_difference": 0.213, "mean_absolute_difference_as_percent_of_the_mean_size": 1.8, "mean_absolute_difference_in_changes_between_members_as_percent_of_their_mean_size": 8.4}, "r²SCAN-D4 against ωB97M-V": {"on_each_member's_sign": {"agree": 3, "disagree": 0}, "on_each_pair's_order": {"agree": 3, "disagree": 0}, "mean_difference": 0.227, "mean_absolute_difference_as_percent_of_the_mean_size": 1.9, "mean_absolute_difference_in_changes_between_members_as_percent_of_their_mean_size": 8.4}, "B2GP-PLYP-D3(BJ) against ωB97M-V": {"on_each_member's_sign": {"agree": 3, "disagree": 0}, "on_each_pair's_order": {"agree": 3, "disagree": 0}, "mean_difference": -0.00667, "mean_absolute_difference_as_percent_of_the_mean_size": 0.4, "mean_absolute_difference_in_changes_between_members_as_percent_of_their_mean_size": 8.4}, "CCSD(T) against ωB97M-V": {"on_each_member's_sign": {"agree": 3, "disagree": 0}, "on_each_pair's_order": {"agree": 3, "disagree": 0}, "mean_difference": 0.0333, "mean_absolute_difference_as_percent_of_the_mean_size": 0.4, "mean_absolute_difference_in_changes_between_members_as_percent_of_their_mean_size": 5.6}}}, {"quantity": "the threshold at 0 K of dissociative attachment, with the electron on what remains, in eV", "methods_and_checks": ["A threshold is the least energy that an electron has to bring for the parts at rest, with no barrier or resonance calculated, and a negative one means that the step gives out energy. Single points in PySCF, in a triple-zeta basis with diffuse functions (quadruple zeta for CCSD(T)), on ωB97X-D3(BJ) structures, with a shared spin–orbit shift and, unless the value is vertical, zero-point energy. A member may never have been made. Each ion has the lowest form that any start reached. Other isomers weren't searched for, and may lie lower. Thresholds of attachment aren't checked against measurements."], "members": [{"member": "e⁻ + CH2FCl → CH2F⁻ + Cl (X = Cl)", "ωB97M-V": 3.41, "PBE0-D3(BJ)": 3.55, "r²SCAN-D4": 3.48, "B2GP-PLYP-D3(BJ)": 3.39, "CCSD(T)": 3.37}, {"member": "e⁻ + CH2FBr → CH2F⁻ + Br (X = Br)", "ωB97M-V": 2.66, "PBE0-D3(BJ)": 2.89, "r²SCAN-D4": 2.85, "B2GP-PLYP-D3(BJ)": 2.74, "CCSD(T)": 2.71}, {"member": "e⁻ + CH2FI → CH2F⁻ + I (X = I)", "ωB97M-V": 1.98, "PBE0-D3(BJ)": 2.23, "r²SCAN-D4": 2.16, "B2GP-PLYP-D3(BJ)": 2.08, "CCSD(T)": 2.03}], "agreement": {"margin": 0.05, "all methods": {"on_each_member's_sign": {"agree": 3, "disagree": 0}, "on_each_pair's_order": {"agree": 3, "disagree": 0}}, "PBE0-D3(BJ) against ωB97M-V": {"on_each_member's_sign": {"agree": 3, "disagree": 0}, "on_each_pair's_order": {"agree": 3, "disagree": 0}, "mean_difference": 0.207, "mean_absolute_difference_as_percent_of_the_mean_size": 7.7, "mean_absolute_difference_in_changes_between_members_as_percent_of_their_mean_size": 7.7}, "r²SCAN-D4 against ωB97M-V": {"on_each_member's_sign": {"agree": 3, "disagree": 0}, "on_each_pair's_order": {"agree": 3, "disagree": 0}, "mean_difference": 0.147, "mean_absolute_difference_as_percent_of_the_mean_size": 5.5, "mean_absolute_difference_in_changes_between_members_as_percent_of_their_mean_size": 8.4}, "B2GP-PLYP-D3(BJ) against ωB97M-V": {"on_each_member's_sign": {"agree": 3, "disagree": 0}, "on_each_pair's_order": {"agree": 3, "disagree": 0}, "mean_difference": 0.0533, "mean_absolute_difference_as_percent_of_the_mean_size": 2.5, "mean_absolute_difference_in_changes_between_members_as_percent_of_their_mean_size": 8.4}, "CCSD(T) against ωB97M-V": {"on_each_member's_sign": {"agree": 3, "disagree": 0}, "on_each_pair's_order": {"agree": 3, "disagree": 0}, "mean_difference": 0.02, "mean_absolute_difference_as_percent_of_the_mean_size": 1.7, "mean_absolute_difference_in_changes_between_members_as_percent_of_their_mean_size": 6.3}}}]}